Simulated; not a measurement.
{"series": "The ions of HfClₙ(OH)2, in the gas", "what_changes": "the number of Cl ligands, n", "about": "These values are gathered from the members' own records, and the series may have further members that aren't given here. A pair of members is compared in the methods that have both. The methods disagree on it if two put it in opposite orders, each by more than any stated margin, and it's otherwise too close to tell if one is within that margin. Signs are counted likewise. A percentage is null where the mean size is within the margin. Agreement between methods doesn't show that they're right.", "quantities": [{"quantity": "the vertical ionisation energy, in eV", "methods_and_checks": ["Single points in PySCF, in a triple-zeta basis with diffuse functions (quadruple zeta for CCSD(T)), on ωB97X-D3(BJ) structures, with a shared spin–orbit shift and, unless the value is vertical, zero-point energy. A member may never have been made. The check that follows covers only the members that are marked as within it. On 24 measured vertical ionisation energies of transition metals' compounds (d⁰ and d¹⁰ halides and oxides, metallocenes and two carbonyls), ωB97M-V is off by a mean of 0.22 eV (2.3%), which passes the limit of 5% that was set beforehand, as do its trends."], "members": [{"member": "Hf(OH)2", "ωB97M-V": 7.08, "PBE0-D3(BJ)": 6.85, "r²SCAN-D4": 6.65, "B2GP-PLYP-D3(BJ)": 6.93, "CCSD(T)": 7.08}, {"member": "HfCl(OH)2", "ωB97M-V": 7.1, "PBE0-D3(BJ)": 7.18, "r²SCAN-D4": 7.24, "B2GP-PLYP-D3(BJ)": 7.11, "CCSD(T)": 7.11}, {"member": "HfCl2(OH)2", "ωB97M-V": 11.37, "PBE0-D3(BJ)": 10.94, "r²SCAN-D4": 10.64, "B2GP-PLYP-D3(BJ)": 11.26, "CCSD(T)": 11.45}], "agreement": {"margin": 0.05, "all methods": {"on_each_member's_sign": {"agree": 3, "disagree": 0}, "on_each_pair's_order": {"agree": 2, "disagree": 0, "too_close_to_tell": 1}}, "PBE0-D3(BJ) against ωB97M-V": {"on_each_member's_sign": {"agree": 3, "disagree": 0}, "on_each_pair's_order": {"agree": 2, "disagree": 0, "too_close_to_tell": 1}, "mean_difference": -0.193, "mean_absolute_difference_as_percent_of_the_mean_size": 2.9, "mean_absolute_difference_in_changes_between_members_as_percent_of_their_mean_size": 11.9}, "r²SCAN-D4 against ωB97M-V": {"on_each_member's_sign": {"agree": 3, "disagree": 0}, "on_each_pair's_order": {"agree": 2, "disagree": 0, "too_close_to_tell": 1}, "mean_difference": -0.34, "mean_absolute_difference_as_percent_of_the_mean_size": 5.1, "mean_absolute_difference_in_changes_between_members_as_percent_of_their_mean_size": 20.3}, "B2GP-PLYP-D3(BJ) against ωB97M-V": {"on_each_member's_sign": {"agree": 3, "disagree": 0}, "on_each_pair's_order": {"agree": 2, "disagree": 0, "too_close_to_tell": 1}, "mean_difference": -0.0833, "mean_absolute_difference_as_percent_of_the_mean_size": 1.1, "mean_absolute_difference_in_changes_between_members_as_percent_of_their_mean_size": 3.7}, "CCSD(T) against ωB97M-V": {"on_each_member's_sign": {"agree": 3, "disagree": 0}, "on_each_pair's_order": {"agree": 2, "disagree": 0, "too_close_to_tell": 1}, "mean_difference": 0.03, "mean_absolute_difference_as_percent_of_the_mean_size": 0.4, "mean_absolute_difference_in_changes_between_members_as_percent_of_their_mean_size": 1.9}}}, {"quantity": "the adiabatic ionisation energy, in eV", "methods_and_checks": ["Single points in PySCF, in a triple-zeta basis with diffuse functions (quadruple zeta for CCSD(T)), on ωB97X-D3(BJ) structures, with a shared spin–orbit shift and, unless the value is vertical, zero-point energy. A member may never have been made. Each ion has the lowest form that any start reached. Other isomers weren't searched for, and may lie lower. The check that follows covers only the members that are marked as within it. On 23 measured adiabatic ionisation energies of transition metals' compounds (small oxides, carbonyls, Cp compounds and three monofluorides), ωB97M-V is off by a mean of 0.22 eV (2.9%), which passes the limit of 5% that was set beforehand, as do its trends."], "members": [{"member": "Hf(OH)2", "ωB97M-V": 6.66, "PBE0-D3(BJ)": 6.37, "r²SCAN-D4": 6.1, "B2GP-PLYP-D3(BJ)": 6.55, "CCSD(T)": 6.73}, {"member": "HfCl(OH)2", "ωB97M-V": 6.86, "PBE0-D3(BJ)": 6.88, "r²SCAN-D4": 6.92, "B2GP-PLYP-D3(BJ)": 6.88, "CCSD(T)": 6.91}, {"member": "HfCl2(OH)2", "ωB97M-V": 10.68, "PBE0-D3(BJ)": 10.5, "r²SCAN-D4": 10.48, "B2GP-PLYP-D3(BJ)": 10.68, "CCSD(T)": 10.8}], "agreement": {"margin": 0.05, "all methods": {"on_each_member's_sign": {"agree": 3, "disagree": 0}, "on_each_pair's_order": {"agree": 3, "disagree": 0}}, "PBE0-D3(BJ) against ωB97M-V": {"on_each_member's_sign": {"agree": 3, "disagree": 0}, "on_each_pair's_order": {"agree": 3, "disagree": 0}, "mean_difference": -0.15, "mean_absolute_difference_as_percent_of_the_mean_size": 2.0, "mean_absolute_difference_in_changes_between_members_as_percent_of_their_mean_size": 7.7}, "r²SCAN-D4 against ωB97M-V": {"on_each_member's_sign": {"agree": 3, "disagree": 0}, "on_each_pair's_order": {"agree": 3, "disagree": 0}, "mean_difference": -0.233, "mean_absolute_difference_as_percent_of_the_mean_size": 3.4, "mean_absolute_difference_in_changes_between_members_as_percent_of_their_mean_size": 15.4}, "B2GP-PLYP-D3(BJ) against ωB97M-V": {"on_each_member's_sign": {"agree": 3, "disagree": 0}, "on_each_pair's_order": {"agree": 3, "disagree": 0}, "mean_difference": -0.03, "mean_absolute_difference_as_percent_of_the_mean_size": 0.5, "mean_absolute_difference_in_changes_between_members_as_percent_of_their_mean_size": 3.2}, "CCSD(T) against ωB97M-V": {"on_each_member's_sign": {"agree": 3, "disagree": 0}, "on_each_pair's_order": {"agree": 3, "disagree": 0}, "mean_difference": 0.08, "mean_absolute_difference_as_percent_of_the_mean_size": 1.0, "mean_absolute_difference_in_changes_between_members_as_percent_of_their_mean_size": 1.7}}}, {"quantity": "the adiabatic electron affinity, in eV", "methods_and_checks": ["Single points in PySCF, in a triple-zeta basis with diffuse functions (quadruple zeta for CCSD(T)), on ωB97X-D3(BJ) structures, with a shared spin–orbit shift and, unless the value is vertical, zero-point energy. A member may never have been made. Each ion has the lowest form that any start reached. Other isomers weren't searched for, and may lie lower. The check that follows covers only the members that are marked as within it. On 36 measured adiabatic electron affinities of transition metals' compounds (mostly oxides and carbonyls, with only two halides), ωB97M-V is off by a mean of 0.20 eV (9.8%), which passes the limit of 12% that was set beforehand, as do its trends."], "members": [{"member": "Hf(OH)2", "ωB97M-V": 0.1, "PBE0-D3(BJ)": 0.25, "r²SCAN-D4": 0.48, "B2GP-PLYP-D3(BJ)": 0.15, "CCSD(T)": 0.15}, {"member": "HfCl(OH)2", "ωB97M-V": 0.74, "PBE0-D3(BJ)": 0.7, "r²SCAN-D4": 0.62, "B2GP-PLYP-D3(BJ)": 0.77, "CCSD(T)": 0.86}, {"member": "HfCl2(OH)2", "ωB97M-V": 0.2, "PBE0-D3(BJ)": 0.22, "r²SCAN-D4": 0.26, "B2GP-PLYP-D3(BJ)": 0.16, "CCSD(T)": 0.22}], "agreement": {"margin": 0.05, "all methods": {"on_each_member's_sign": {"agree": 3, "disagree": 0}, "on_each_pair's_order": {"agree": 2, "disagree": 1}}, "PBE0-D3(BJ) against ωB97M-V": {"on_each_member's_sign": {"agree": 3, "disagree": 0}, "on_each_pair's_order": {"agree": 2, "disagree": 0, "too_close_to_tell": 1}, "mean_difference": 0.0433, "mean_absolute_difference_as_percent_of_the_mean_size": 20.2, "mean_absolute_difference_in_changes_between_members_as_percent_of_their_mean_size": 29.7}, "r²SCAN-D4 against ωB97M-V": {"on_each_member's_sign": {"agree": 3, "disagree": 0}, "on_each_pair's_order": {"agree": 2, "disagree": 1}, "mean_difference": 0.107, "mean_absolute_difference_as_percent_of_the_mean_size": 53.8, "mean_absolute_difference_in_changes_between_members_as_percent_of_their_mean_size": 78.1}, "B2GP-PLYP-D3(BJ) against ωB97M-V": {"on_each_member's_sign": {"agree": 3, "disagree": 0}, "on_each_pair's_order": {"agree": 2, "disagree": 0, "too_close_to_tell": 1}, "mean_difference": 0.0133, "mean_absolute_difference_as_percent_of_the_mean_size": 11.5, "mean_absolute_difference_in_changes_between_members_as_percent_of_their_mean_size": 14.1}, "CCSD(T) against ωB97M-V": {"on_each_member's_sign": {"agree": 3, "disagree": 0}, "on_each_pair's_order": {"agree": 3, "disagree": 0}, "mean_difference": 0.0633, "mean_absolute_difference_as_percent_of_the_mean_size": 18.3, "mean_absolute_difference_in_changes_between_members_as_percent_of_their_mean_size": 15.6}}}, {"quantity": "the peak of the total cross section for ionisation by electrons, in Å²", "methods_and_checks": ["The binary-encounter-Bethe (BEB) model, on PySCF's Hartree–Fock orbitals with its threshold moved to DFT's ionisation energy, or on G₀W₀'s levels from ωB97X-D3(BJ). Both have core potentials beyond Ne. On 1 measured peak cross section of a transition metal's compound, BEB on Hartree–Fock's levels is off by 0.30 Å² (2.0%), but that is too few to judge."], "members": [{"member": "Hf(OH)2", "BEB on Hartree–Fock's levels": 8.57, "BEB on G₀W₀'s levels": 9.87}, {"member": "HfCl(OH)2", "BEB on Hartree–Fock's levels": 10.9, "BEB on G₀W₀'s levels": 12.4}, {"member": "HfCl2(OH)2", "BEB on Hartree–Fock's levels": 13.0, "BEB on G₀W₀'s levels": 14.9}], "agreement": {"BEB on G₀W₀'s levels against BEB on Hartree–Fock's levels": {"on_each_member's_sign": {"agree": 3, "disagree": 0}, "on_each_pair's_order": {"agree": 3, "disagree": 0}, "mean_difference": 1.57, "mean_absolute_difference_as_percent_of_the_mean_size": 14.5, "mean_absolute_difference_in_changes_between_members_as_percent_of_their_mean_size": 13.5}}}, {"quantity": "the mean static electronic polarisability, in Å³", "methods_and_checks": ["ωB97M-V without its VV10 term, in PySCF, with all electrons in x2c-TZVPPall and diffuse functions. The polarisability is the electronic part alone, from the dipole in small static fields. The check that follows covers only the members that are marked as within it. On 16 measured polarisabilities (of hydrides, halides, three metallocenes and OsO4), ωB97M-V is off by a mean of 0.31 Å³ (3.6%), which passes the limit of 6% that was set beforehand, as do its trends."], "members": [{"member": "Hf(OH)2", "ωB97M-V": 11.9}, {"member": "HfCl(OH)2", "ωB97M-V": 10.4}, {"member": "HfCl2(OH)2", "ωB97M-V": 11.0}]}]}